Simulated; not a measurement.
{"fragment": "CH3", "formula": "CH3", "covered_by": "(Cp)*, 3 in the cell, or 1.9 a nm²", "abbreviations": {"Cp": "cyclopentadienyl, C5H5"}, "face": "Ru(0001)", "about": "Part of a network of reactions for the thermal atomic layer deposition of Ru on itself. The slab was cut from the crystal at rev-vdW-DF2's lattice (a = 2.711, c = 4.276 Å), and is 6.4 Å thick, with its lowest 50% of atoms held. In rev-vdW-DF2's tests of this slab with Cl, CO and an adatom, a finer k-mesh than the energies' moved an energy of adsorption by up to 0.01 eV (0.5%), a wider cell (where the site was the same) by 0.01 eV (0.6%), and more held layers by 0.07 eV (3.3%), where the percentages are of those energies' mean size.", "method": "Plane-wave PAW DFT in our DFT code. rev-vdW-DF2 made the structures and vibrations, from starts that learned potentials proposed, and r²SCAN+rVV10, optB88-vdW and RPBE are single points on those structures. optB88-vdW is close kin to rev-vdW-DF2, so their agreement shows little. RPBE has no dispersion, so it binds large fragments too weakly, to the slab and to each other. A star marks what is adsorbed. Energies are electronic, with no zero-point energy unless they say so. PET-MAD ran with D3 dispersion. The slab is Ru100, with its lowest 50 atoms held, in a cell of 1.59 nm² by 22.5 Å, with a dipole correction. Its k-mesh is 2×2 shifted for structures and 3×3 shifted for energies, which are extrapolated from a Gaussian smearing of 0.2 eV. Each energy had a search for lower electronic states. rev-vdW-DF2's also tested for a magnet, and the other methods have spin only where it found one. In a bond or a structure the slab's atoms are marked (s) and the layer's (l), and z is from the slab's highest atom under the layer alone. Atoms count as bonded within 1.22 times the sum of their covalent radii plus 0.1 Å, and hollows of different stacking aren't told apart. Wavenumbers are with the slab held still, so by the reduced mass the stretch of a bond to one of its atoms is too low, by up to about half where that atom is much the lighter. The layer is held still too, so the stretch of a heavy atom's bond to one of its light atoms can be several times too low. The layer's copies are spectators, and whatever the equation names is added to them. Every structure has that same count, which stay whole on the slab but are arranged anew, and its energy is taken against the layer alone, as its own search arranged it, which needn't be the lowest way. What is added can squeeze the spectators into the rest of a small cell, which can cost more than on a wide face at this coverage. Only a metal atom that is added, bare or in a complex, may bond to spectators, and not if one of its ligands is their like. Any other bond to one counts as another species, and so as another step. Whether such a layer would form, or last at a process's temperature, isn't tested here.", "the_layer_alone_in_rev-vdW-DF2": {"copies_by_their_bonds": {"C to 1 Ru (×5)": 3}}, "known_errors": ["Against 9 binding energies of H, O and small molecules on Ru, Rh and Ir, derived from measurements, the mean absolute error was 0.33 eV (29% of the mean size) in rev-vdW-DF2, 0.49 (43%) in r²SCAN+rVV10, 0.33 (29%) in optB88-vdW and 0.29 (25%) in RPBE. In rev-vdW-DF2, all of them were too strong. RPBE's error is mostly that of NH₃ and two alkanes, which it binds too weakly or not at all. In rev-vdW-DF2, 7 differences between them of over 0.2 eV (0.61 on average) were 25% off, and 100% had the right sign. So rev-vdW-DF2 missed our pass mark (0.2 eV and 25%, with differences under 50% off and 85% right in sign). Trends between faces are barely tested. No measured case had a halogen, a precursor or a large ligand, or was on Mo or a compound.", "That check is of clean faces. Among spectators only two values were checked, water's binding among O on Ru and CO's barrier to burning among O on Rh (with 0.44 of a layer, against the measured 0.5), and the mean absolute error was 0.18 eV (20% of the mean size) in rev-vdW-DF2, 0.33 (37%) in r²SCAN+rVV10, 0.18 (21%) in optB88-vdW and 0.27 (30%) in RPBE. These are too few for a pass.", "A lower arrangement may exist. A fragment that is no step's reactant has seldom had such a start.", "Of 161 random states and tops on covered faces, a search twice as long from another seed found one lower by over 0.1 eV for 29 (18%), by 1.12 eV at most, and only a higher one for 25. It found one for 1 of the 2 that had none.", "In 14 random cases with no spin in the narrower cells, VASP's r²SCAN+rVV10 gave the saddles' heights over their two ends within 0.008 eV of this program's on average (1.0% of their mean size), and 0.04 eV at worst."], "search": "The learned potential PET-MAD relaxed 73 starts, and then 32 changes to the lowest. Some were set aside, as a spectator broke up (6 starts); it bonded to a spectator (6 starts). Another learned potential relaxed the lowest again. DFT relaxed 4 of the proposed structures.", "reaction": "CH3(g) → CH3*", "its_energy_eV": {"covered": {"rev-vdW-DF2": -2.32, "r²SCAN+rVV10": -2.29, "optB88-vdW": -2.19, "RPBE": -1.57, "range": "0.75 eV, 36% of their mean size (0.13 eV without RPBE)", "signs": "agree"}, "clean": {"rev-vdW-DF2": -2.48, "r²SCAN+rVV10": -2.46, "optB88-vdW": -2.33, "RPBE": -1.78}}, "rise_from_the_clean_face_eV": {"rev-vdW-DF2": 0.16, "r²SCAN+rVV10": 0.17, "optB88-vdW": 0.15, "RPBE": 0.22, "range": "0.07 eV, 40% of their mean size (0.02 eV without RPBE)", "signs": "agree"}, "in_rev-vdW-DF2": {"bonded": "C to 3 Ru", "bonded_on_the_clean_face": "C to 3 Ru", "bonds_to_the_slab_Å": {"C1–Ru(s)": [2.29, 2.31, 2.31]}, "own_bonds_Å": {"C1–H2": 1.12, "C1–H3": 1.12, "C1–H4": 1.12}, "bader_charge_e": -0.34, "bader_charges_e": {"C1": -0.39, "H2": 0.02, "H3": 0.01, "H4": 0.03}, "work_function_eV": {"the_layer_alone": 3.97, "with_it": 3.84}, "wavenumbers_cm-1": "219 230 360 414 467 492 1144 1279 1299 2686 2732 2808", "to_the_nearest_spectators_Å": ["H3–H(l) 2.27", "H4–H(l) 2.48", "H3–H(l) 3.79"], "structure_Å": "C1 0.00 0.00 1.63; H2 0.89 0.55 2.04; H3 -0.91 0.52 2.03; H4 0.01 -1.01 2.11; Ru(s) 0.00 -1.52 -0.08; Ru(s) -1.35 0.76 -0.08; Ru(s) 1.35 0.77 -0.08; H(l) -0.32 2.65 2.58; H(l) -0.36 -3.42 2.56; H(l) -4.58 -0.33 2.48"}, "notes": ["Some of the clean face's values are from a cell of another width."], "run_times": ["a search for a fragment's layers with the learned potential PET-MAD (180 atoms): 3,117 s on 16 vCPUs (AMD EPYC).", "anneals by molecular dynamics, and relaxations with a learned potential, and not DFT (130 atoms): 112 s on one shared H100.", "relaxations with a learned potential, and not DFT, 2 runs (130 to 134 atoms): 1 to 2 s each on one shared H100.", "rev-vdW-DF2 relaxation of a slab in our DFT code, 8 runs (130 to 134 atoms): 236 to 666 s each on 16 vCPUs (AMD EPYC).", "rev-vdW-DF2 single point on a slab in our DFT code, with a search for lower electronic states, 4 runs (130 to 134 atoms): 76 to 1,445 s each on 16 vCPUs (AMD EPYC, Intel Xeon).", "a search for a fragment's poses with the learned potential PET-MAD (104 atoms): 128 s on 16 vCPUs (AMD EPYC).", "a search for a fragment's poses among spectators with the learned potential PET-MAD (134 atoms): 551 s on 16 vCPUs (Intel Xeon).", "r²SCAN+rVV10 single point on a slab in our DFT code, with a search for lower electronic states, 2 runs (130 to 134 atoms): 344 to 433 s each on 16 vCPUs (AMD EPYC).", "optB88-vdW single point on a slab in our DFT code, with a search for lower electronic states, 2 runs (130 to 134 atoms): 132 to 465 s each on 16 vCPUs (AMD EPYC, Intel Xeon).", "RPBE single point on a slab in our DFT code, with a search for lower electronic states, 2 runs (130 to 134 atoms): 100 to 126 s each on 16 vCPUs (AMD EPYC).", "rev-vdW-DF2 force constants of an adsorbate by finite differences in our DFT code (134 atoms): 1,083 s on 16 vCPUs (Intel Xeon)."]}